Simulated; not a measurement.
{"formula": "AgAuZn5", "space_group": "P4/mmm", "property": "electric field gradients and quadrupole couplings", "method": {"name": "r²SCAN", "program": "dft", "known_error": "These runs use's own PAW data, which differ from the ground state's."}, "notes": ["The gradients are for atoms at rest. Vzz is the tensor's principal value of largest size. A coupling is the size of eQVzz/h, for the isotope's tabulated quadrupole moment Q (Stone, IAEA, INDC(NDS)-0833, 2021). A site's number counts its element's sites in the structure's order.", "Spin–orbit coupling is left out, which can move the gradients at and beside Au. In our tests it moved some heavy elements' by next to nothing, and Bi's in Bi₂Se₃ by over half."], "caution": "Some of these results are doubtful; see the notes after them.", "values": {"sites": {"Ag": {"Vzz_1e21_V_per_m2": -3.16, "asymmetry": 0.0}, "Au": {"Vzz_1e21_V_per_m2": -12.6, "asymmetry": 0.0, "Vzz_axis": "along c", "isotope": "197Au", "quadrupole_coupling_size_MHz": 166, "highest_NQR_line_MHz": 83.0}, "Zn1": {"Vzz_1e21_V_per_m2": 3.49, "asymmetry": 0.0, "isotope": "67Zn", "quadrupole_coupling_size_MHz": 10.3, "highest_NQR_line_MHz": 3.09}, "Zn2": {"Vzz_1e21_V_per_m2": 1.85, "asymmetry": 0.73, "isotope": "67Zn", "quadrupole_coupling_size_MHz": 5.45, "highest_NQR_line_MHz": 1.51}}}, "structure": {"cell": {"a": 3.878, "c": 7.504}, "sites": [["Ag", "1a", 0, 0, 0], ["Au", "1d", 0.5, 0.5, 0.5], ["Zn", "1c", 0.5, 0.5, 0], ["Zn", "4i", 0, 0.5, 0.2661]], "relaxed_in": "r²SCAN", "starting_structure": "a calculated one from the Alexandria database"}, "ground_state": {"method": "r²SCAN", "program": "dft", "energy_above_hull_meV_per_atom": 68, "magnetic_order": "none"}, "notes_on_the_results": {"notes": ["By Löwdin's projections in the DFT code, Au's d orbitals hold 9.78 electrons, and dxy + dx²−y² − (dxz + dyz)/2 − dz² is +0.04, with z along the axis of Vzz. These counts move charge from anions to cations, so they compare only between sites with like neighbours, and to about 0.03 electron. A positive imbalance makes Vzz more positive, but uneven p orbitals, which aren't counted, often outweigh it.", "The gradient at Au is less sure than the known error says. Those of linear gold(I) were 11 to 38% too small, and those of square-planar gold(III) up to 1.9 mm/s off, most of all where the measured one is near zero.", "At Ag, Zn1 and Zn2, a coarser mesh of k-points may change the gradient by up to a quarter, or by 0.04 × 10²¹ V/m² where it is small."]}, "run_times": {"this_property": ["r²SCAN single point with electric field gradients (7 atoms, 3,584 k-points): 30 s on 4 vCPUs (Intel Xeon).", "r²SCAN single point with electric field gradients on a coarser k-mesh as a check (7 atoms, 1,536 k-points): 34 s on 4 vCPUs (Intel Xeon).", "r²SCAN single point (7 atoms, 810 k-points): 33 s on 4 vCPUs (Intel Xeon).", "Together these used 6.5 vCPU-minutes."]}}